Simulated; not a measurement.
{"formula": "NbSe2", "space_group": "P-6m2", "property": "relaxed structure and formation energy", "method": {"name": "r²SCAN+rVV10", "program": "dft", "known_error": "On layered crystals in our tests, it missed measured formation enthalpies by 0.08 eV per atom and volumes by 1.9% on average. Its competing phases and elements may have used any of our builds. Put on one zero, their energies agreed within 0.13 meV per atom in nine of ten, but about one magnetic run in fifty ended in another state."}, "notes": ["A learned potential took the relaxation's first steps, and DFT finished it. No distortion of lower symmetry was looked for, except any that an order of spins or orbitals brings, so the crystal may be unstable against one.", "The hull is built from a list of measured and predicted phases of these elements, in the same method. Most of those were relaxed by a learned potential and then loosely by DFT, which in a few left the potential's cell as it was.", "In our tests the cohesive energies of 22 transition metals missed by 0.4 eV per atom on average, and a compound carries its elements' errors in proportion.", "The states at the Fermi level are averaged over about 0.1 eV.", "A label such as Nb1 counts that element's sites, in the structure's order.", "A crystal with this formula and space group has been made, but this one began from another, predicted structure, and needn't have the same arrangement of atoms.", "The formation energy is relative to bcc Nb and trigonal Se.", "r²SCAN+rVV10 can give a metal moments that are too large, or that the real one lacks, and can choose the wrong order."], "caution": "Some of these results are doubtful; see the notes after them.", "structure": {"cell": {"a": 3.481, "c": 25.334}, "sites": [["Nb", "1a", 0, 0, 0], ["Nb", "1d", "1/3", "2/3", 0.5], ["Nb", "2g", 0, 0, 0.2489], ["Se", "2h", "1/3", "2/3", 0.0656], ["Se", "2h", "1/3", "2/3", 0.3141], ["Se", "2i", "2/3", "1/3", 0.1839], ["Se", "2i", "2/3", "1/3", 0.4343]], "relaxed_in": "r²SCAN+rVV10", "before_relaxation": {"source": "a calculated one from the Alexandria database", "space_group": "P-6m2", "cell": {"a": 3.476, "c": 26.326}, "sites": [["Nb", "1a", 0, 0, 0], ["Nb", "1d", "1/3", "2/3", 0.5], ["Nb", "2g", 0, 0, 0.2494], ["Se", "2h", "1/3", "2/3", 0.0639], ["Se", "2h", "1/3", "2/3", 0.3136], ["Se", "2i", "2/3", "1/3", 0.1853], ["Se", "2i", "2/3", "1/3", 0.4361]]}}, "values": {"formation_energy_eV_per_atom": -0.987, "energy_above_hull_meV_per_atom": 22, "cohesive_energy_eV_per_atom": 5.05, "band_gap_eV": 0.0, "states_at_fermi_level_per_eV_per_atom": 0.59, "unenhanced_sommerfeld_coefficient_mJ_per_K2_per_mol_of_atoms": 1.39, "density_g_per_cm3": 6.27, "volume_Å3_per_atom": 22.15, "magnetic_order": "ferrimagnetic", "kind_of_order_is_decided_in_this_method": false, "net_moment_μB_per_formula_unit": 0.06, "dimensions_of_bonding": 2, "is_polar": false, "nearest_neighbours_Å": {"Nb–Se": 2.6}, "neighbours": {"Nb1, Nb2 and Nb3": "6 Se at 2.60 to 2.61 Å and 6 Nb at 3.48 Å", "Se1, Se2, Se3 and Se4": "3 Nb at 2.60 to 2.61 Å"}, "lowest_mixture_of_other_formulas": [{"formula": "Nb7Se12", "space_group": "C2/m", "share_of_atoms": 0.704, "formation_energy_eV_per_atom": -1.029, "structure_is_by_analogy": true}, {"formula": "NbSe3", "space_group": "P2_1/m", "share_of_atoms": 0.296, "formation_energy_eV_per_atom": -0.801, "structure_is_from": "the Materials Project"}], "energy_above_that_mixture_meV_per_atom": -26}, "measured": ["Measured on NbSe2 (2H, P63/mmc): Sommerfeld coefficient 6.17 mJ/(K²·mol of atoms).", "Measured on NbSe2 (P63/mmc): Sommerfeld coefficient 6.36 mJ/(K² mol of atoms) (from 0.6 to 10 K, by relaxation calorimetry, on a single crystal).", "Measured on NbSe2 (P63/mmc): Sommerfeld coefficient 6.83 mJ/(K²·mol of atoms).", "Measured: band gap 0 eV (a metal, no gap).", "Measured: density 6.28 g/cm³ (layered hexagonal).", "Measured: volume 21.56 Å³/atom (diffraction).", "Measured: volume 22.24 Å³/atom (diffraction)."], "notes_on_the_results": {"notes": ["Through its 6 Se, each Nb shares edges with 6 Nb.", "The strongest bonds, judged by their lengths, form layers, and the shortest contact between those is Se–Se at 3.61 Å.", "The crystal lies 22 meV per atom above another structure of this formula, a measured one (COD 1539310) in space group P6_3/mmc. That structure has a formation energy of −1.009 eV per atom and 22.5 Å³ per atom, and is listed with 6 atoms in its primitive cell. On its own mesh of k-points, that structure's gap is zero in r²SCAN+rVV10 (a full calculation may find another magnetic order, and a gap that differs by about 1 eV).", "The magnetic order is undecided, since the lowest states are too close to rank with confidence."]}, "run_times": {"relaxation_and_ground_state": ["The learned potential PET-MAD, first guess at the structure, which DFT may not use (12 atoms): 13 s on 4 vCPUs (AMD EPYC).", "r²SCAN+rVV10 single point, 4 runs (12 atoms): from 27 s to 53 s (both of those: 162 k-points, spin-polarised, light settings) on 4 vCPUs (Intel Xeon), summing to 2.4 min.", "r²SCAN+rVV10 single point, 16 runs (spin-polarised, light settings): from 9 s (12 atoms, 162 k-points) to 4.2 min (48 atoms, 72 k-points) on 16 vCPUs, summing to 16 min.", "r²SCAN+rVV10 relaxation, 4 runs (spin-polarised): from 28 s (12 atoms, 392 k-points, 4 steps) to 43 s (24 atoms, 196 k-points, 5 steps) on 16 vCPUs, summing to 2.4 min.", "r²SCAN+rVV10 single point with band energies (12 atoms, 392 k-points, bands at 104 k-points, spin-polarised): 53 s on 16 vCPUs (Intel Xeon).", "Together these used 5.4 vCPU-hours."]}}